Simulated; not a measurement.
{"formula": "YMgInCl6", "space_group": "P-31c", "property": "relaxed structure and formation energy", "method": {"name": "r²SCAN+rVV10", "program": "dft"}, "notes": ["A learned potential took the relaxation's first steps, and DFT finished it. No distortion of lower symmetry was looked for, except any that an order of spins or orbitals brings, so the crystal may be unstable against one.", "The hull is built from a list of measured and predicted phases of these elements, in the same method. Most of those were relaxed by a learned potential and then loosely by DFT, which in a few left the potential's cell as it was.", "In our tests the cohesive energies of 22 transition metals missed by 0.4 eV per atom on average, and a compound carries its elements' errors in proportion.", "Through its 6 Cl, Y shares edges with 3 Mg, and corners with 6 In. Through its 6 Cl, Mg shares edges with 3 Y, and corners with 6 In. Through its 6 Cl, In shares corners with 6 Y and 6 Mg.", "Our list of phases has no other structure of this formula, so none was compared.", "The gap of a halide in r²SCAN+rVV10 is typically 25 to 35% too narrow, by our tests."], "values": {"formation_energy_eV_per_atom": -2.145, "energy_above_hull_meV_per_atom": 34, "cohesive_energy_eV_per_atom": 4.0, "band_gap_eV": 3.81, "gap_is_direct": false, "least_direct_gap_eV": 3.83, "density_g_per_cm3": 2.81, "volume_Å3_per_atom": 28.99, "magnetic_order": "none", "dimensions_of_bonding": 3, "is_polar": false, "nearest_neighbours_Å": {"Mg–Cl": 2.51, "Y–Cl": 2.64, "In–Cl": 3.14}, "neighbours": {"Y": "6 Cl at 2.64 Å [YCl₆ octahedron, angles 80 to 97°]", "Mg": "6 Cl at 2.51 Å [MgCl₆ octahedron, angles 85 to 97°]", "In": "6 Cl at 3.14 Å [InCl₆ octahedron]", "Cl": "1 Mg at 2.51 Å, 1 Y at 2.64 Å and 1 In at 3.14 Å"}, "shortest_distances_of_other_pairs_Å": {"Y–Mg": 3.88}, "lowest_mixture_of_other_formulas": [{"formula": "Y2InCl7", "space_group": "Pnma", "share_of_atoms": 0.37, "formation_energy_eV_per_atom": -2.375, "structure_is_from": "the Materials Project"}, {"formula": "MgCl2", "space_group": "R-3m", "share_of_atoms": 0.333, "formation_energy_eV_per_atom": -2.229, "structure_is_from": "the Materials Project"}, {"formula": "YIn2Cl5", "space_group": "Pnma", "share_of_atoms": 0.296, "formation_energy_eV_per_atom": -1.876, "structure_is_by_analogy": true}], "energy_above_that_mixture_meV_per_atom": 34}, "structure": {"cell": {"a": 6.715, "c": 13.362}, "sites": [["Y", "2c", "1/3", "2/3", 0.25], ["Mg", "2d", "2/3", "1/3", 0.25], ["In", "2b", 0, 0, 0], ["Cl", "12i", 0.0146, 0.3818, 0.64]], "relaxed_in": "r²SCAN+rVV10", "before_relaxation": {"source": "a calculated one from the Alexandria database", "space_group": "P-31c", "cell": {"a": 6.789, "c": 14.035}, "sites": [["Y", "2c", "1/3", "2/3", 0.25], ["Mg", "2d", "2/3", "1/3", 0.25], ["In", "2b", 0, 0, 0], ["Cl", "12i", 0.0135, 0.3795, 0.6451]]}}, "notes_on_the_results": {"notes": ["The formation energy is relative to hcp Y (ferromagnetic in r²SCAN+rVV10, unlike the real metal; the moments lower that metal by about 40 meV per Y atom), hcp Mg, fcc In and Cl₂ molecules.", "No moments survive from a start with parallel spins.", "The band gap is indirect, from Γ to M. The least direct gap lies at Γ."], "on_the_method": {"known_error": "On compounds with a large volume per atom in our tests, it missed measured formation enthalpies by 0.06 eV per atom and volumes by 1.7% on average. Its competing phases and elements may have used any of our builds. Put on one zero, their energies agreed within 0.13 meV per atom in nine of ten, but about one magnetic run in fifty ended in another state."}}, "run_times": {"relaxation_and_ground_state": ["The learned potential PET-MAD, first guess at the structure, which DFT may not use (18 atoms): 10 s on 4 vCPUs (Intel Xeon).", "r²SCAN+rVV10 single point (18 atoms, 32 k-points, spin-polarised): 27 s on 4 vCPUs (Intel Xeon).", "r²SCAN+rVV10 relaxation, 2 runs (18 atoms): 8 s (75 k-points, 2 steps) and 10 s (32 k-points, 7 steps) on 16 vCPUs (AMD EPYC).", "r²SCAN+rVV10 single point with band energies, 2 runs (18 atoms, 32 k-points): 8 s (bands at 29 k-points) and 8 s (bands at 16 k-points) on 16 vCPUs (Intel Xeon).", "Together these used 12 vCPU-minutes."]}}